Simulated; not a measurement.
{"formula": "CmZnAsO", "space_group": "P4/nmm", "property": "band gap", "method": {"name": "HSE06, without phonons or spin–orbit coupling, but for the values that name the coupling", "program": "dft", "known_error": "We have no test on such magnets, and in our tests on four magnetic dioxides of actinides HSE06 missed the measured gap by 0.3 eV on average."}, "notes": ["That is with the moments along c, and is only an estimate, since a magnet's band edges may be other states in the two methods.", "The remaining notes are on the crystal's structure and ground state.", "Nearly all the compounds of Cm from which the hull is built are copies of like elements' compounds, so a missing competing phase is likelier than usual.", "r²SCAN can choose the wrong magnetic order, or give one to a crystal that really has none."], "structure": {"origin_choice": 2, "cell": {"a": 3.996, "c": 8.968}, "sites": [["Cm", "2c", 0.25, 0.25, 0.3684], ["Zn", "2a", 0.75, 0.25, 0], ["As", "2c", 0.25, 0.25, 0.8241], ["O", "2b", 0.75, 0.25, 0.5]], "relaxed_in": "r²SCAN", "starting_structure": "a calculated one, made by putting other elements into a structure from the Materials Project or the Crystallography Open Database, with its cell estimated from like compounds, by learned potentials and a fit to DFT's volumes"}, "values": {"band_gap_eV": 1.64, "gap_type": "direct", "valence_top_at": "Γ", "conduction_bottom_at": "Γ", "least_direct_gap_eV": 1.64, "band_gap_with_spin_orbit_eV": 1.51}, "ground_state": {"method": "r²SCAN", "program": "dft", "energy_above_hull_meV_per_atom": 0, "band_gap_eV": 1.2, "band_gap_with_spin_orbit_eV": 1.07, "magnetic_order": "antiferromagnetic"}, "notes_on_the_results": {"notes": ["The gap with spin–orbit coupling is HSE06's, less the 0.13 eV that the coupling takes from the gap in r²SCAN on this structure."]}, "run_times": {"this_property": ["HSE06 single point with band energies (8 atoms, 64 k-points, bands at 1 k-point, spin-polarised): 77 s on 16 vCPUs (AMD EPYC).", "PBEsol+U single point (8 atoms, 16 k-points, spin-polarised): 12 s on 4 vCPUs (Intel Xeon).", "HSE06 single point (8 atoms, 64 k-points, spin-polarised): 62 s on 16 vCPUs (Intel Xeon).", "Together these used 38 vCPU-minutes."]}}